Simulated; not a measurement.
{"title": "Selective deposition: binding and first reactions of SiMe₃(NMe₂) [(dimethylamino)trimethylsilane] on bare C54-TiSi₂(001)", "notation": "A star marks what is bound to the surface. Me is methyl and NMe₂ is dimethylamido.", "series": [{"series": "Selective deposition: SiMe₃(NMe₂) [(dimethylamino)trimethylsilane] on each surface", "what_changes": "the surface"}, {"series": "Selective deposition: each inhibitor on bare C54-TiSi₂(001)", "what_changes": "the inhibitor"}], "method": {"slab": "The slab was cut from the bulk crystal, with 4 atomic layers. The lowest 2 are held at the bulk's places. For this record DFT relaxed all but the 48 held atoms of the slab's 96 (Ti₃₂Si₆₄), in a periodic cell of 12.55 by 12.62 Å at 98° (1.57 nm²) that is 27.5 Å high.", "dft": "Plane-wave PAW DFT, with a cutoff of 510 eV (around which the plane waves fade out), a 3×3 mesh of k-points centred on Γ, Gaussian smearing of 0.2 eV and a dipole correction. Each gas is one molecule in a box, at the same cutoff. Structures were converged on r²SCAN+rVV10's own forces, to 0.03 eV/Å unless a doubt says otherwise, by our optimiser, in which a learned potential only chooses the next point. Each energy is then a single point with a search for lower electronic states, magnetic ones included. The values in optB88-vdW, rev-vdW-DF2 and RPBE are such single points on r²SCAN+rVV10's structures, and not those methods' own minima or saddles. RPBE has no dispersion term, so can put a state that dispersion binds, as it does a large adsorbed molecule, far too high.", "search_for_poses": "Poses of the whole molecule were proposed by the learned potential PET-MAD-S 1.6.0 and another learned potential, from 240 starts and by brief heating. DFT relaxed 7 of the lowest. The bound state is the lowest that stayed whole, of those and of the reactions' own starts, and a lower one may exist.", "search_for_reactions": "The sorts of reaction were chosen by rule, from the molecule's groups and the face's sites. Each was searched with the potential PET-MAD (PET-MAD-S 1.6, learned from r²SCAN without spin), with D3(BJ) added, from many docked starts at a few sites of each kind and from the lowest poses, by climbing from half-made bonds and by driving them. DFT followed the likeliest paths of the likeliest sorts, going by their tops and by how firmly their products are held. A product is its own path's, and a lower one may lie at another site. A saddle has a negative curvature in DFT, and was followed down on both sides. No barrier was searched for between the gas, the bound state and a path's own start. A lower path, or another reaction altogether, may exist.", "warnings": "The optimiser's points go through the program's interface for dynamics, which can warn of a trajectory's energy whenever the search jumps to an unrelated structure. A real change of electronic state at a given structure shows against its single point, and is then listed as a doubt.", "states": "All of these are r²SCAN+rVV10's, unless a key names another method. An atom's number is its place in the cell, and a bonded neighbour is any atom within about 1.3 times the sum of the covalent radii, which at a saddle can be a mere contact. Energies count from the surface before the step, with any arriving gas far away. An imaginary wavenumber is from DFT's curvature along a direction that the optimiser's model gave, so its size is a lower limit. Where a molecule has no bound empty level, its LUMO is a state of its box. A d band's centre is taken from 10 eV below the Fermi level to 5 eV above. The dipole is the whole cell's, and is positive where its positive end is on top. Lists of vibrations hold the other atoms still, and so can give a smaller imaginary one. Positions are those of the molecule and the atoms that hold it, with the vacuum along +z."}, "known_errors": ["This method's transition states missed our check against measurements: r²SCAN+rVV10 put 18 of 19, mostly of small molecules on silicon and metals, lower against the gas than experiments do, and was off by 0.38 eV on average (76% of their mean size, or 3.7 decades in a rate at 250 °C), and rev-vdW-DF2 by 0.30 eV (59%). A second check judged r²SCAN+rVV10's mean errors by pass marks that we fixed beforehand. Its measurements are mostly of small molecules, and its desorptions mostly of weakly bound ones, near 200 K. The 55 free-energy barriers to desorption from metals were 22% off, mostly too high, which passes, but is no better than guessing one value for all (rev-vdW-DF2 was 30% off, mostly too low, and misses). Without Au and Ag r²SCAN+rVV10's error is 32%, which would miss. The 31 on bare oxides and graphite were 18% off, which passes (rev-vdW-DF2 was 29% off, and misses). The 20 prefactors of desorption were 1.5 decades off, mostly too high, which only just passes, but is no better than guessing one value for all. The 16 free-energy barriers to a first reaction on metals were 26% off, mostly too low, which misses (rev-vdW-DF2 was 26% off, mostly too low, and misses). The 14 free-energy barriers to a layer's decomposition on metals were 51% off, mostly too high, which misses, and is no better than guessing one value for all (rev-vdW-DF2 was 50% off, and misses). The worst was four times too high, in a perfect layer that left its fragments no free site, and 3 more layers gave no value. The 10 chances that a precursor reacts at a collision were 4.2 decades off, too high in 8, which misses, and is no better than guessing one value for all (rev-vdW-DF2 was 4.0 decades off, too high in 8, and misses). About half of those references are our estimates from the dose that saturates a face, whereas the calculation is for its best site. The 12 chances that H₂ or CH₄ reacts at a collision with a metal were 1.6 decades off, too high in 12, which passes (rev-vdW-DF2 was 1.0 decades off, too high in 10, and passes). The 43 full layers' densities were 27% off, which misses. On metals the outcome was right for 42 of 43 molecules that react on heating, and 18 of 27 that leave whole, which misses. Another 5 of its slowest cases hadn't ended. No rate was checked for a precursor of Mo, Ru or Hf, on a native oxide, or for any precursor on a layer.", "In r²SCAN+rVV10, 39 bound states moved by 0.02 eV on average (1% of the binding), and by 0.2 eV at most. The tops of 34 fastest reactions moved by 0.11 eV (11% of the barrier): four were lower by 0.1 to 0.5 eV, and three were higher, the worst by 0.8 and 1.2 eV. Once a slower reaction's top fell by 0.5 eV, which made it the fastest. Both searches share their potentials and their rules for sites, so they can miss the same path.", "Outside the rates, energies are electronic ones, extrapolated to no smearing, with no zero-point, thermal or entropy terms and no spin–orbit coupling. They hold for this slab and coverage, and the slab's size wasn't varied for this case.", "The face is one ideal slab, without steps, defects or impurities other than any that its description names, and it carries one such molecule in each cell.", "These are calculated steps on ideal slabs, and no forecast of whether or where a film grows, even where the methods agree. A rule that we built on such steps called 22 of 50 published cases of selective deposition rightly (44%), where always saying “no selectivity” gets 25.", "The TiSi₂(001) slab isn't in its lowest form. The values here count from the slab as it was prepared, unless they say otherwise. We didn't test whether a state has taken a lower form."], "doubts": ["Some of these results are doubtful; see the notes after them."], "binding": {"value": {"quantity": "adsorption energy, which is negative where it binds. With its sign turned it's the barrier to desorption, if none lies in the way of adsorption", "eV": {"r²SCAN+rVV10": -1.21, "optB88-vdW": -1.23, "rev-vdW-DF2": -1.01, "RPBE": 0.46}, "agreement": "The slab's 3 methods with dispersion agree on the sign, and span 0.22 eV, or 18% of r²SCAN+rVV10's value. RPBE, without dispersion, has the opposite sign to r²SCAN+rVV10."}, "relaxed_poses_above_the_lowest_in_r²SCAN+rVV10_eV": "0.00, 0.08, 0.08, 0.08, 0.22, 0.23, 0.23. These are the relaxations' own energies, before any search for a lower magnetic state.", "held_by": "1 bond between its N and the face's Ti", "shortest_distances_Å": {"its N to the face's Ti": 2.43}, "its_most_stretched_bond": "Si–N, by 5%", "states": {"the surface alone": {"bonded_neighbours_Å": {"Ti73": "8 Si at 2.51 to 2.86", "Ti78": "8 Si at 2.51 to 2.86"}, "bader_charges_e": {"Ti73": 1.23, "Ti78": 1.23}, "work_function_eV": 3.84, "d_band_centres_from_the_fermi_level_eV": {"Ti73": 0.67, "Ti78": 0.67}, "dipole_e_Å": 0.05}, "the free molecule": {"bonded_neighbours_Å": {"Si97": "N111 1.73, C98 1.87, C102 1.87, C106 1.88", "H104": "C102 1.09", "N111": "C110 1.45, C112 1.45, Si97 1.73"}, "bader_charges_e": {"Si97": 3.02, "H104": -0.01, "N111": -1.51}, "homo_lumo_gap_eV": {"r²SCAN+rVV10": 4.76}}, "the bound molecule": {"bonded_neighbours_Å": {"Ti73": "N111 2.43, Si90 2.62, Si57 2.64, Si93 2.66, Si66 2.70, Si83 2.77, Si81 2.78, Si89 2.80", "Ti78": "Si62 2.50, Si86 2.54, Si72 2.62, Si85 2.65, Si94 2.71, Si82 2.72, Si89 2.88", "Si97": "N111 1.83, C106 1.86, C102 1.87, C98 1.87", "H104": "C102 1.11", "N111": "C110 1.49, C112 1.49, Si97 1.83, Ti73 2.43"}, "bader_charges_e": {"Ti73": 1.35, "Ti78": 1.25, "Si97": 2.97, "H104": -0.02, "N111": -1.46, "sum over the atoms from the gas": -0.08}, "work_function_eV": 3.23, "dipole_e_Å": 0.57}}, "vibrations": {"method": "r²SCAN+rVV10, harmonic, with imaginary wavenumbers written as negative", "moving_atoms": "C5H15NSi", "zero_point_energy_less_the_reactants_eV": 0.06, "wavenumbers_per_cm": [3119, 3111, 3105, 3100, 3099, 3095, 3074, 3073, 3061, 3045, 3020, 2996, 2992, 2969, 2841, 1502, 1486, 1483, 1468, 1457, 1453, 1447, 1441, 1440, 1432, 1421, 1403, 1276, 1262, 1236, 1233, 1177, 1113, 1110, 1018, 901, 889, 851, 846, 774, 760, 713, 692, 679, 656, 572, 446, 354, 344, 314, 301, 271, 257, 235, 233, 215, 206, 201, 180, 158, 134, 101, 93, 61, 48, 36]}, "positions_Å": "Si62 -4.53 2.14 10.27; Si72 -3.70 -0.44 10.22; Ti73 0.48 2.44 12.64; Ti78 -4.19 0.90 12.42; Si82 -5.92 -1.19 12.54; Si85 -4.79 3.49 12.42; Si86 -2.24 -0.68 12.04; Si89 -2.24 3.02 12.31; Si94 -6.89 1.11 12.46; Si97 -0.96 1.18 15.88; C98 -1.16 1.73 17.66; H99 -1.75 2.65 17.76; H100 -1.71 0.94 18.19; H101 -0.22 1.87 18.19; C102 -2.67 1.20 15.13; H103 -3.32 0.61 15.78; H104 -2.61 0.69 14.15; H105 -3.08 2.20 15.02; C106 -0.27 -0.55 15.91; H107 0.15 -0.84 14.94; H108 -1.08 -1.25 16.14; H109 0.51 -0.67 16.67; C110 -0.09 3.69 15.53; N111 0.22 2.31 15.06; C112 1.58 1.97 15.57; H113 -1.11 3.96 15.26; H114 0.59 4.40 15.05; H115 0.04 3.77 16.61; H116 1.89 1.00 15.20; H117 1.60 1.97 16.67; H118 2.29 2.72 15.21"}, "reactions": [{"sort": "scission of one of its C–H bonds", "equation": "SiMe₃(NMe₂) → C₅H₁₄NSi* + H*, by C–H scission", "reacting_bonds": {"where_the_path's_search_began": "at a C bonded to three H and one Si, over one Ti atom", "bonds_to_break": ["C98–H99"], "pairs_that_the_search_drew_together": ["H99–Ti80", "C98–Ti80"]}, "outcome": "One saddle was found on the path. DFT relaxed another start to a lower form of the product than the path's end, and that gives the reaction energy. No way to it was joined.", "values": [{"quantity": "barrier, from the bound molecule to the highest saddle", "eV": {"r²SCAN+rVV10": 0.96, "optB88-vdW": 0.99, "rev-vdW-DF2": 0.77, "RPBE": 0.92}, "agreement": "The slab's 3 methods with dispersion span 0.22 eV, or 23% of r²SCAN+rVV10's value."}, {"quantity": "energy of the highest saddle, from the reactants apart", "eV": {"r²SCAN+rVV10": -0.24, "optB88-vdW": -0.24, "rev-vdW-DF2": -0.24, "RPBE": 1.38}, "agreement": "The slab's 3 methods with dispersion agree on the sign, and span 0.00 eV, or 0% of r²SCAN+rVV10's value. RPBE, without dispersion, has the opposite sign to r²SCAN+rVV10."}, {"quantity": "reaction energy with all the products on the surface, from the reactants apart", "eV": {"r²SCAN+rVV10": -1.37, "optB88-vdW": -1.32, "rev-vdW-DF2": -1.27, "RPBE": 0.39}, "agreement": "The slab's 3 methods with dispersion agree on the sign, and span 0.10 eV, or 7% of r²SCAN+rVV10's value. RPBE, without dispersion, has the opposite sign to r²SCAN+rVV10."}], "states": [{"state": "the path's start", "is": "a minimum", "energy_eV": -1.12, "lengths_Å": {"C98–H99": 1.1, "H99–Ti80": 2.56, "C98–Ti80": 2.96}, "bonded_neighbours_Å": {"Ti80": "8 Si at 2.52 to 2.90", "C98": "H101 1.09, H99 1.10, H100 1.10, Si97 1.88", "H99": "C98 1.10"}, "bader_charges_e": {"Ti80": 1.25, "C98": -0.8, "H99": 0.01, "sum over the atoms from the gas": -0.1}, "work_function_eV": 3.1, "dipole_e_Å": 0.68, "other_bonds_since_the_reactants": "Ti74–N111 formed"}, {"state": "the saddle", "is": "a saddle", "energy_eV": -0.24, "lengths_Å": {"C98–H99": 1.56, "H99–Ti80": 1.85, "C98–Ti80": 2.33}, "imaginary_wavenumber_per_cm": 852, "bonded_neighbours_Å": {"Ti80": "H99 1.85, C98 2.33, 8 Si at 2.60 to 2.94", "C98": "H101 1.10, H100 1.10, Si97 1.86, Ti80 2.33", "H99": "Si90 1.74, Ti80 1.85"}, "bader_charges_e": {"Ti80": 1.36, "C98": -1.12, "H99": -0.33, "sum over the atoms from the gas": -0.75}, "work_function_eV": 3.27, "dipole_e_Å": 0.53, "other_bonds_since_the_reactants": "Ti74–N111, Si86–Si89 and Si90–H99 formed, and Si84–Si96 parted"}, {"state": "the path's end", "is": "a minimum", "energy_eV": -0.45, "lengths_Å": {"C98–H99": 2.11, "H99–Ti80": 1.92, "C98–Ti80": 2.21}, "bonded_neighbours_Å": {"Ti80": "H99 1.92, C98 2.21, 8 Si at 2.69 to 3.00", "C98": "H100 1.10, H101 1.10, Si97 1.85, Ti80 2.21", "H99": "Si90 1.55, Ti80 1.92"}, "bader_charges_e": {"Ti80": 1.44, "C98": -1.22, "H99": -0.69, "sum over the atoms from the gas": -1.26}, "work_function_eV": 3.4, "dipole_e_Å": 0.42, "other_bonds_since_the_reactants": "Ti74–N111, Si86–Si89 and Si90–H99 formed, and Si84–Si96 parted"}, {"state": "the products together on the surface", "bonded_neighbours_Å": {"Ti80": "H99 1.99, 8 Si at 2.53 to 3.01", "C98": "H100 1.10, H101 1.11, Si97 1.86, Si89 1.97", "H99": "Si84 1.65, Ti80 1.99"}, "bader_charges_e": {"Ti80": 1.26, "C98": -1.46, "H99": -0.7}, "work_function_eV": 3.17, "dipole_e_Å": 0.63}], "vibrations_at_its_top": {"method": "r²SCAN+rVV10, harmonic, with imaginary wavenumbers written as negative", "moving_atoms": "C5H15NSi2Ti", "zero_point_energy_less_the_reactants_eV": -0.11, "wavenumbers_per_cm": [3114, 3109, 3092, 3090, 3081, 3064, 3060, 3057, 3027, 3016, 2990, 2982, 2974, 2942, 1502, 1487, 1483, 1467, 1455, 1452, 1450, 1447, 1438, 1423, 1375, 1346, 1272, 1257, 1232, 1175, 1114, 1108, 1021, 1019, 892, 874, 839, 829, 805, 754, 732, 714, 683, 665, 631, 565, 456, 410, 357, 350, 324, 316, 296, 273, 268, 251, 248, 233, 225, 216, 212, 202, 182, 161, 143, 140, 120, 94, 65, 62, 46, -859]}, "positions_Å": {"the saddle": "Ti74 14.70 11.67 12.60; Ti80 10.50 10.24 12.55; Si90 12.00 12.43 12.36; Si97 12.94 10.17 15.59; C98 11.29 10.25 14.74; H99 11.56 11.31 13.62; H100 10.88 9.23 14.80; H101 10.61 10.92 15.29; C102 13.72 8.46 15.55; H103 12.94 7.72 15.33; H104 14.14 8.22 16.53; H105 14.52 8.36 14.81; C106 12.65 10.57 17.40; H107 13.57 10.64 17.99; H108 12.07 9.74 17.81; H109 12.07 11.48 17.55; C110 13.77 12.74 15.49; N111 14.17 11.40 14.96; C112 15.49 11.09 15.57; H113 12.75 12.98 15.19; H114 14.44 13.51 15.10; H115 13.83 12.76 16.59; H116 15.88 10.15 15.19; H117 15.42 11.03 16.67; H118 16.20 11.88 15.32", "the products together on the surface": "Ti78 6.71 13.23 12.59; Ti80 10.35 10.12 12.39; Si84 8.69 8.06 12.46; Si89 8.65 15.59 12.61; Si97 7.98 14.70 15.57; C98 9.35 15.05 14.37; H99 9.20 9.09 13.65; H100 9.91 15.88 14.83; H101 10.00 14.15 14.38; C102 8.71 14.23 17.23; H103 9.45 13.42 17.16; H104 7.95 13.94 17.96; H105 9.23 15.10 17.63; C106 6.95 16.23 15.87; H107 6.25 16.47 15.07; H108 7.64 17.08 15.98; H109 6.39 16.14 16.80; C110 5.60 13.44 15.61; N111 6.94 13.32 14.98; C112 7.52 12.04 15.47; H113 5.08 14.33 15.24; H114 5.68 13.49 16.70; H115 5.00 12.57 15.34; H116 8.54 11.92 15.12; H117 6.93 11.21 15.07; H118 7.50 12.00 16.56"}, "notes_on_the_results": {"doubts": ["By the path's end, Si84–Si96 parted too. The energies include that."]}}, {"sort": "scission of its Si–NMe₂ bond", "equation": "SiMe₃(NMe₂) → SiMe₃* + NMe₂*, with further changes of bonds", "reacting_bonds": {"where_the_path's_search_began": "with only the ligand brought to a Ti atom bonded to eight Si and two Ti", "bonds_to_break": ["Si97–N111"], "pairs_that_the_search_drew_together": ["N111–Ti73"]}, "outcome": "One saddle was found on the path. The product has a lower form, which a learned potential found and DFT relaxed, and the way to it wasn't calculated. The reaction energy is that form's.", "doubts": ["Some of these results are doubtful; see the notes after them."], "values": [{"quantity": "barrier, from the bound molecule to the highest saddle", "eV": {"r²SCAN+rVV10": 1.1, "optB88-vdW": 1.09, "rev-vdW-DF2": 0.83, "RPBE": 1.02}, "agreement": "The slab's 3 methods with dispersion span 0.27 eV, or 25% of r²SCAN+rVV10's value."}, {"quantity": "energy of the highest saddle, from the reactants apart", "eV": {"r²SCAN+rVV10": -0.1, "optB88-vdW": -0.14, "rev-vdW-DF2": -0.18, "RPBE": 1.48}, "agreement": "The slab's 3 methods with dispersion agree on the sign, and span 0.08 eV, or 80% of r²SCAN+rVV10's value. RPBE, without dispersion, has the opposite sign to r²SCAN+rVV10."}, {"quantity": "reaction energy with all the products on the surface, from the reactants apart", "eV": {"r²SCAN+rVV10": -1.36, "optB88-vdW": -1.32, "rev-vdW-DF2": -1.32, "RPBE": 0.27}, "agreement": "The slab's 3 methods with dispersion agree on the sign, and span 0.04 eV, or 3% of r²SCAN+rVV10's value. RPBE, without dispersion, has the opposite sign to r²SCAN+rVV10."}], "states": [{"state": "the saddle", "is": "a saddle", "energy_eV": -0.1, "lengths_Å": {"Si97–N111": 2.02, "N111–Ti73": 2.16}, "imaginary_wavenumber_per_cm": 57, "bonded_neighbours_Å": {"Ti73": "N111 2.16, 8 Si at 2.60 to 3.01", "Si97": "C106 1.90, C98 1.90, C102 2.01, N111 2.02", "N111": "C112 1.47, C110 1.47, Si97 2.02, Ti73 2.16"}, "bader_charges_e": {"Ti73": 1.41, "Si97": 2.44, "N111": -1.39, "sum over the atoms from the gas": -0.47}, "work_function_eV": 3.58, "dipole_e_Å": 0.26, "other_bonds_since_the_reactants": "Ti78–C102, Ti78–H104, Ti78–H105 and Si88–Si90 formed, and Si81–Si93 and Si82–Si94 parted"}, {"state": "the settled product", "bonded_neighbours_Å": {"Ti73": "N111 2.41, 8 Si at 2.59 to 2.96", "Si97": "C106 1.89, C98 1.89, C102 1.93, Si86 2.40, Ti78 2.96", "N111": "C110 1.47, C112 1.47, Si81 1.89, Ti73 2.41"}, "bader_charges_e": {"Ti73": 1.3, "Si97": 2.02, "N111": -1.44}, "work_function_eV": 3.28, "dipole_e_Å": 0.52}], "notes_on_the_results": {"doubts": ["By the path's end, Si87–Si92 formed, and Si81–Si93, Si82–Si94, Si83–Si95 and Si84–Si96 parted too. The energies include that."]}}], "rates": {"about": "Rates are by transition-state theory, from each named method's energies on r²SCAN+rVV10's structures, with a value for each temperature. The spread is the range of the methods' logarithms. rev-vdW-DF2 and optB88-vdW are close kin, so their agreement shows little. Gases are ideal, with their translation, rigid rotation, symmetry number and spin. Calculated vibrations are r²SCAN+rVV10's harmonic ones, of the whole molecule and of the surface's light atoms that it engages. A small imaginary one counts as real, and any under 50 cm⁻¹ is raised to that. Every site is taken to cover 0.2 nm², to match the calculated one, to ignore its neighbours and to trap each molecule that strikes it while it's empty. Desorption follows from that by detailed balance. “At once” marks a constant over kT/h, about 10¹³ s⁻¹, where this theory fails and no spread is given. A reaction's rate is how fast an unreacted site is converted for good, if that were its only reaction. A product can fall back until its by-product leaves, or until a further step uses it up, which is assumed to take a second. Only the time that a site spends unreacted is counted, so a rate can exceed that step's. An H atom that splits off an arriving molecule on a metal is assumed not to return. The rate includes the wait for a molecule, so it can't exceed the collisions, and methods that all reach that limit may still differ on the barrier. Tunnelling, other conformers and a weakly bound molecule's free gliding are left out, so the spread isn't the whole error. These are single steps on an ideal face, and not rates of growth.", "celsius": [150, 250, 350, 450], "gas_pressure_Pa": 10, "log10_collisions_with_a_site_per_second": [4.4, 4.3, 4.3, 4.3], "the_whole_molecule": {"vibrations": "calculated", "entropy_of_adsorption_J_per_mol_K_at_250_C_and_1_bar": -213, "desorption": {"log10_prefactor_per_second_at_250_C": 19.2, "arrhenius_activation_energy_eV_at_250_C": {"r²SCAN+rVV10": 1.1, "rev-vdW-DF2": 0.91, "optB88-vdW": 1.13}, "log10_rate_constant_per_second": {"r²SCAN+rVV10": [6.1, 8.6, 10.3, 11.5], "rev-vdW-DF2": [8.4, 10.5, 11.9, 12.8], "optB88-vdW": [5.7, 8.3, 10.1, 11.3], "spread": [2.7, 2.2, 1.8, 1.5]}}, "log10_share_of_sites_taken_if_it_did_not_react": {"r²SCAN+rVV10": [-1.7, -4.3, -6.0, -7.2], "rev-vdW-DF2": [-4.0, -6.2, -7.6, -8.6], "optB88-vdW": [-1.4, -4.0, -5.8, -7.0], "spread": [2.6, 2.2, 1.8, 1.6]}}, "reactions": [{"equation": "SiMe₃(NMe₂) → C₅H₁₄NSi* + H*, by C–H scission", "note": "By r²SCAN+rVV10 at 150 °C its H could return within a second, so its rate holds only if that H is carried off.", "vibrations": "calculated", "over_its_transition_state_from_the_bound_molecule": {"log10_prefactor_per_second_at_250_C": 12.5, "arrhenius_activation_energy_eV_at_250_C": {"r²SCAN+rVV10": 0.81, "rev-vdW-DF2": 0.62, "optB88-vdW": 0.84}, "log10_rate_constant_per_second": {"r²SCAN+rVV10": [2.9, 4.7, 6.0, 6.9], "rev-vdW-DF2": [5.2, 6.6, 7.5, 8.2], "optB88-vdW": [2.5, 4.4, 5.7, 6.7], "spread": [2.7, 2.2, 1.8, 1.5]}}, "log10_reverse_rate_constant_per_second": {"r²SCAN+rVV10": [0.5, 3.1, 4.8, 6.0], "rev-vdW-DF2": [1.8, 4.1, 5.6, 6.8], "optB88-vdW": [1.2, 3.6, 5.2, 6.4], "spread": [1.3, 1.0, 0.8, 0.8]}, "log10_chance_that_a_colliding_molecule_reacts_before_it_leaves": {"r²SCAN+rVV10": [-3.2, -3.9, -4.3, -4.6], "rev-vdW-DF2": [-3.2, -3.9, -4.3, -4.6], "optB88-vdW": [-3.2, -3.9, -4.3, -4.6], "spread": [0.0, 0.0, 0.0, 0.0]}, "log10_rate_per_site_per_second_if_it_were_the_only_reaction": {"r²SCAN+rVV10": [1.2, 0.4, 0.0, -0.3], "rev-vdW-DF2": [1.2, 0.4, 0.0, -0.3], "optB88-vdW": [1.1, 0.4, 0.0, -0.3], "spread": [0.1, 0.0, 0.0, 0.0]}}, {"equation": "SiMe₃(NMe₂) → SiMe₃* + NMe₂*, with further changes of bonds", "note": "By r²SCAN+rVV10 at 350 °C its product mostly falls back, so its rate rests on the assumed further step, and would be higher if that is quicker, as when its parts move apart on the metal or one of them desorbs.", "vibrations": "calculated", "over_its_transition_state_from_the_bound_molecule": {"log10_prefactor_per_second_at_250_C": 11.9, "log10_rate_constant_per_second": {"r²SCAN+rVV10": [-0.9, 1.5, 3.2, 4.4], "rev-vdW-DF2": [2.3, 4.1, 5.4, 6.3], "optB88-vdW": [-0.8, 1.7, 3.3, 4.5], "spread": [3.2, 2.6, 2.2, 1.9]}}, "log10_rate_per_site_per_second_if_it_were_the_only_reaction": {"r²SCAN+rVV10": [-2.6, -2.8, -3.9, -5.4], "rev-vdW-DF2": [-1.7, -2.5, -4.3, -5.7], "optB88-vdW": [-2.2, -2.6, -4.2, -5.6], "spread": [0.9, 0.3, 0.4, 0.3]}}]}, "notes_on_the_results": {"doubts": ["This four-layer slab takes a slight (2×1) distortion, which is calculated and not a measured one.", "The face has rearranged under the bound molecule, in that 2 of its Si–Si and 2 of its Ti–Si bonds parted. The binding includes that, and no barrier to it was searched for."]}, "run_times": ["placing of the adsorbate's starts, by geometry alone: 4 s on 4 vCPUs (AMD EPYC).", "relaxations with a learned potential, and not DFT, 2 runs (118 atoms): 2 to 36 s each on one shared H100.", "anneals by molecular dynamics, and relaxations with a learned potential, and not DFT, 3 runs (118 atoms): 26 to 61 s each on one shared H100.", "search for poses with the learned potential PET-MAD-S 1.6.0 and D3 (118 atoms): 1,576 s on 16 vCPUs (AMD EPYC).", "r²SCAN+rVV10 relaxation, with the learned potential PET-MAD choosing the steps, 10 runs (96 to 118 atoms): 149 to 504 s each on 16 vCPUs (AMD EPYC, Intel Xeon).", "r²SCAN+rVV10 single point, with a search for lower electronic states, 10 runs (96 to 118 atoms): 641 to 1,237 s each on 16 vCPUs (AMD EPYC).", "r²SCAN+rVV10 relaxation of a molecule in the DFT code, with the learned potential PET-MAD choosing the steps (22 atoms): 38 s on 8 vCPUs (AMD EPYC).", "r²SCAN+rVV10 single point of a molecule in the DFT code, with a search for lower electronic states (22 atoms): 36 s on 8 vCPUs (AMD EPYC).", "search for the step's paths with the learned potential PET-MAD and D3(BJ), 2 runs (118 atoms): 2,760 to 3,030 s each on 16 vCPUs (AMD EPYC).", "r²SCAN+rVV10 search for saddles and their ends in the DFT code, with the learned potential PET-MAD choosing the steps, 2 runs (118 atoms): 3,863 to 8,819 s each on 16 vCPUs (AMD EPYC).", "rev-vdW-DF2 single point, with a search for lower electronic states, 4 runs (96 to 118 atoms): 279 to 489 s each on 16 vCPUs (AMD EPYC).", "optB88-vdW single point, with a search for lower electronic states, 4 runs (96 to 118 atoms): 262 to 572 s each on 16 vCPUs (AMD EPYC, Intel Xeon).", "RPBE single point, with a search for lower electronic states, 4 runs (96 to 118 atoms): 260 to 531 s each on 16 vCPUs (AMD EPYC).", "rev-vdW-DF2 single point of a molecule in the DFT code, with a search for lower electronic states (22 atoms): 27 s on 8 vCPUs (AMD EPYC).", "optB88-vdW single point of a molecule in the DFT code, with a search for lower electronic states (22 atoms): 24 s on 8 vCPUs (AMD EPYC).", "RPBE single point of a molecule in the DFT code, with a search for lower electronic states (22 atoms): 15 s on 8 vCPUs (AMD EPYC).", "rev-vdW-DF2 single points on 3 structures in the DFT code, with a search for lower electronic states, 2 runs (118 atoms): 1,269 to 1,401 s each on 16 vCPUs (AMD EPYC).", "optB88-vdW single points on 3 structures in the DFT code, with a search for lower electronic states, 2 runs (118 atoms): 1,298 to 1,624 s each on 16 vCPUs (AMD EPYC, Intel Xeon).", "RPBE single points on 3 structures in the DFT code, with a search for lower electronic states, 2 runs (118 atoms): 1,066 to 1,361 s each on 16 vCPUs (AMD EPYC).", "r²SCAN+rVV10 force constants by finite differences in the DFT code, 16 runs (96 to 118 atoms): 382 to 7,129 s each on 16 vCPUs (AMD EPYC, Intel Xeon).", "r²SCAN+rVV10 force constants by finite differences in the DFT code (22 atoms): 1,002 s on 8 vCPUs (AMD EPYC)."]}